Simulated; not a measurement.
{"formula": "Mg2VSbO6", "space_group": "R3", "property": "Bader charges", "method": {"name": "r²SCAN, with Bader's analysis of the density", "program": "our DFT code", "known_error": "In our tests on over 100 crystals, our DFT code's and VASP's mean charges of an element differed by 0.01 e in the median, and by about 0.3 e at most, in perchlorates, where our DFT code's match a calculation with all the electrons."}, "notes": ["A Bader charge is not an oxidation state: in a salt it's usually smaller, and in an alloy it also counts how the atoms share the space.", "Our own script averages the atoms' charges, and gives any maximum of the density on a bond between two like atoms of a non-metal or metalloid to those atoms.", "The values leave out spin–orbit coupling.", "The remaining notes are on the crystal's structure and ground state.", "r²SCAN can choose the wrong magnetic order, or give one to a crystal that really has none."], "caution": "The crystal's structure or ground state is in some doubt; see the notes after the results.", "values": {"mean_charges_e": {"Mg": 1.76, "V": 1.97, "Sb": 3.02, "O": -1.42}, "mean_basin_volumes_Å3": {"Mg": 4.7, "V": 8.0, "Sb": 9.1, "O": 13.2}}, "structure": {"cell": {"a": 5.144, "c": 13.796}, "sites": [["Mg", "3a", 0, 0, 0], ["Mg", "3a", 0, 0, 0.4993], ["V", "3a", 0, 0, 0.209], ["Sb", "3a", 0, 0, 0.7066], ["O", "9b", 0.0401, 0.3523, 0.7761], ["O", "9b", 0.0418, 0.6838, 0.278]], "relaxed_in": "r²SCAN", "starting_structure": "a calculated one from the Alexandria database"}, "ground_state": {"method": "r²SCAN", "program": "our DFT code", "energy_above_hull_meV_per_atom": 85, "magnetic_order": "antiferromagnetic"}, "notes_on_the_results": {"notes": ["The remaining notes are on the crystal's structure and ground state.", "Without a U, the gap in r²SCAN of a compound with moments on an open d shell can be several times too narrow."]}, "run_times": {"this_property": ["Our DFT code, r²SCAN single point with Bader charges (20 atoms, 216 k-points, spin-polarised): 57 s on 16 vCPUs (AMD EPYC)."]}}